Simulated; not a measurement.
{"formula": "CaGa2SiN4", "space_group": "I-42m", "property": "elastic stiffness", "method": {"name": "r²SCAN, from the stresses under strains of about 1% with the atoms relaxed, at 0 K", "program": "dft", "known_error": "In our tests of r²SCAN on semiconductors and insulators without moments, the bulk modulus was typically 6% from the measured one (167 crystals), and the shear modulus 4%, mostly too high (57)."}, "notes": ["The constants are the independent ones, in Voigt's notation, with x along a and y in the plane of a and b.", "The first three moduli are a polycrystal's, as Hill's means of Reuss's and Voigt's bounds, and they give the sound speeds and the Debye temperature. The hydrostatic bulk modulus is a single crystal's, in the limit of zero pressure. The minimum conductivity is Cahill's estimate of what vibrations alone would carry in the same solid fully disordered, at high temperature, and isn't the crystal's.", "An elastically stable crystal can still have unstable vibrations.", "The remaining notes are on the crystal's structure and ground state.", "The gap in r²SCAN is typically 20 to 30% too narrow, by our tests."], "caution": "Some of these results are doubtful; see the notes after them.", "values": {"bulk_modulus_GPa": 161, "shear_modulus_GPa": 76.3, "young_modulus_GPa": 198, "poisson_ratio": 0.3, "elastically_stable": true, "elastic_constants_GPa": {"C11": 325, "C12": 114, "C13": 145, "C33": 143, "C44": 133, "C66": 82.3}, "density_g_per_cm3": 4.68, "hydrostatic_bulk_modulus_GPa": 143, "bulk_modulus_bounds_GPa": [143, 178], "shear_modulus_bounds_GPa": [56.8, 95.8], "universal_anisotropy_index": 3.7, "bulk_over_shear_modulus": 2.11, "young_moduli_along_x_y_z_GPa": [172, 172, 47.3], "linear_compressibilities_along_x_y_z_per_TPa": [-0.09, -0.09, 7.16], "longitudinal_sound_speed_km_per_s": 7.49, "transverse_sound_speed_km_per_s": 4.04, "mean_sound_speed_km_per_s": 4.5, "debye_temperature_K": 591, "minimum_lattice_thermal_conductivity_W_per_m_K": 1.7}, "structure": {"cell": {"a": 4.913, "c": 7.742}, "sites": [["Ca", "2a", 0, 0, 0], ["Ga", "4d", 0, 0.5, 0.25], ["Si", "2b", 0, 0, 0.5], ["N", "8i", 0.2029, 0.2029, 0.368]], "relaxed_in": "r²SCAN", "starting_structure": "a calculated one from the Alexandria database"}, "ground_state": {"method": "r²SCAN", "program": "dft", "energy_above_hull_meV_per_atom": 118, "magnetic_order": "none"}, "notes_on_the_results": {"notes": ["The crystal is so anisotropic that its polycrystal's shear modulus, and what follows from that, is only a rough guide."]}, "run_times": {"this_property": ["r²SCAN relaxation in a fixed cell for the elastic constants, 2 runs (8 atoms, 200 k-points, 4 steps): 5 to 13 s each on 16 vCPUs.", "r²SCAN relaxation in a fixed cell for the elastic constants, 3 runs (8 atoms, 200 k-points): from 9 s (1 step) to 22 s (4 steps) on 4 vCPUs (Intel Xeon), summing to 52 s.", "Together these used 8.3 vCPU-minutes."]}}